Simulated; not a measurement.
{"formula": "BiCdBr", "space_group": "Cm", "property": "spin–orbit splittings at the band edges", "method": {"name": "r²SCAN with spin–orbit coupling", "program": "dft", "known_error": "In our tests on 11 semiconductors with no atom heavier than tellurium, r²SCAN's split-off energies were typically 5% under the measured ones (in Carrier and Wei, arXiv:cond-mat/0403409), while its gaps are usually too narrow, and its spin splittings have had only one test against measurement (Sakano et al., arXiv:1205.3005)."}, "notes": ["The bands, and so the gap, were made self-consistent with spin–orbit coupling, with no atom moved.", "Coordinates of k are in the reciprocal axes of the conventional cell.", "The remaining notes are on the crystal's structure and ground state.", "The ground state's two gaps alone don't show whether spin–orbit coupling has inverted the bands.", "Without spin–orbit coupling, the gap in r²SCAN+rVV10 of a compound of Pb, Bi or Po can be far wider than the real one, as it is in PbTe and Bi₂Te₃.", "With spin–orbit coupling a gap in r²SCAN+rVV10 is usually too narrow, unless the bands are inverted, so it needn't be nearer the real one than the gap without."], "caution": "Some of these results are doubtful; see the notes after them.", "structure": {"cell": {"a": 13.326, "b": 4.3, "c": 7.707, "beta": 117.48}, "sites": [["Bi", "2a", 0, 0, 0], ["Bi", "2a", 0.3349, 0, 0.7779], ["Cd", "2a", 0.11, 0, 0.7607], ["Cd", "2a", 0.3383, 0, 0.4178], ["Br", "2a", 0.5588, 0, 0.4792], ["Br", "2a", 0.7678, 0, 0.1769]], "relaxed_in": "r²SCAN+rVV10", "starting_structure": "a calculated one from the Alexandria database"}, "values": {"r²SCAN_gap_without_the_coupling_eV": 0.71, "r²SCAN_gap_with_the_coupling_eV": 0.27, "valence_top_at": "near k = (0.85, 0.02, −0.29)", "conduction_bottom_at": "near k = (0.54, 0, 0.12)", "valence_spin_splitting_meV": 33, "conduction_spin_splitting_meV": 370}, "ground_state": {"method": "r²SCAN+rVV10", "program": "dft", "energy_above_hull_meV_per_atom": 68, "magnetic_order": "none"}, "notes_on_the_results": {"notes": ["In so narrow a gap the coupling may have inverted the bands, which this calculation doesn't check.", "Without the coupling, neither edge is a threefold level that lies clear of the other bands, so no split-off energy is given.", "Spins at the valence edge: the band's two branches lie 33 meV apart. The edge lies 0.173 Å⁻¹ from the zone-boundary point k = (1, 0, −0.5), where time reversal makes them meet, and 22 meV higher than the band there. Near that point they part by 2αk, with α of 0.81 eV Å along [0 1 0], 0.13 along [3 0 1], and next to nothing at right angles to both. But the edge lies in a direction in which they part far less, so it has been moved by something else, and no linear coefficient describes it.", "Spins at the conduction edge: the band's two branches lie 371 meV apart, with their spins along [0 1 0]. The edge is a valley away from the k-points at which time reversal makes them meet, so it has no linear coefficient."]}, "run_times": {"this_property": ["r²SCAN single point, 2 runs (6 atoms): 8 s (48 k-points) and 37 s (200 k-points) on 4 vCPUs (Intel Xeon).", "r²SCAN single point with band energies (6 atoms, 120 k-points, bands at 184 k-points): 14 s on 16 vCPUs (Intel Xeon).", "r²SCAN single point with band energies, 2 runs (6 atoms, 120 k-points): 12 s (bands at 40 k-points) and 24 s (bands at 22 k-points) on 4 vCPUs.", "r²SCAN+SOC single point with band energies (6 atoms, 80 k-points, with a search for the band edges over many further k-points): 44 s on 16 vCPUs (Intel Xeon).", "Together these used 21 vCPU-minutes."]}}